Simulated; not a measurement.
{"formula": "LaY3Sc4O12", "space_group": "Pm", "property": "Bader charges", "method": {"name": "r²SCAN, with Bader's analysis of the density", "program": "our DFT code", "known_error": "In our tests on over 100 crystals, our DFT code's and VASP's mean charges of an element differed by 0.01 e in the median, and by about 0.3 e at most, in perchlorates, where our DFT code's match a calculation with all the electrons."}, "notes": ["A Bader charge is not an oxidation state: in a salt it's usually smaller, and in an alloy it also counts how the atoms share the space.", "Our own script averages the atoms' charges, and gives any maximum of the density on a bond between two like atoms of a non-metal or metalloid to those atoms.", "The remaining notes are on the crystal's structure and ground state.", "The gap in r²SCAN is typically 20 to 30% too narrow, by our tests."], "structure": {"cell": {"a": 5.485, "b": 7.959, "c": 5.741, "beta": 90.03}, "sites": [["La", "1a", -0.0026, 0, -0.0031], ["Y", "1a", 0.4645, 0, 0.5071], ["Y", "1b", 0.5029, 0.5, 0.3874], ["Y", "1b", 0.9655, 0.5, 0.8802], ["Sc", "2c", 0.4833, 0.255, 0.9462], ["Sc", "2c", 0.9872, 0.2538, 0.4437], ["O", "1a", 0.5825, 0, 0.8931], ["O", "1a", 0.8588, 0, 0.4116], ["O", "1b", 0.115, 0.5, 0.5], ["O", "1b", 0.3539, 0.5, 0.0059], ["O", "2c", 0.1847, 0.1944, 0.7431], ["O", "2c", 0.3008, 0.1888, 0.2579], ["O", "2c", 0.6844, 0.3206, 0.645], ["O", "2c", 0.7941, 0.3178, 0.139]], "relaxed_in": "r²SCAN", "starting_structure": "a calculated one from the Materials Project"}, "values": {"mean_charges_e": {"La": 2.11, "Y": 2.22, "Sc": 2.07, "O": -1.42}, "mean_basin_volumes_Å3": {"La": 17.6, "Y": 12.6, "Sc": 8.1, "O": 13.5}}, "ground_state": {"method": "r²SCAN", "program": "our DFT code", "energy_above_hull_meV_per_atom": 20, "magnetic_order": "none"}, "run_times": {"this_property": ["Our DFT code, r²SCAN single point with Bader charges (20 atoms, 150 k-points): 17 s on 16 vCPUs (AMD EPYC)."]}}